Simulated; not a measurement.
{"material": "amorphous Ga₆₅In₃₅ oxide", "family": "amorphous oxide semiconductors", "design": {"base": "Ga", "second": "In", "second_percent": 35, "third": null, "third_percent": 0, "fourth": null, "fourth_percent": 0}, "nominal_atomic_percent": {"Ga": 26.0, "In": 14.0, "O": 60.0}, "method": "One cell of this glass, which learned potentials quenched from the melt and DFT then relaxed. One cell's values scatter about the glass's. Springs kept the hot anions from pairing. So fast a quench leaves more disorder than a real glass has, and the composition may really crystallise or unmix. VASP then calculated the cells in r²SCAN+rVV10 at one k-point, without spin. A cell counts as relaxed if no force is over 0.15 eV/Å. A learned potential proposes how the ions follow a strain or a field, and directions in which it slides are pinned. That can leave one cell's modulus a fifth too high. The moduli are Voigt's averages, an upper bound. Neighbours are counted within 1.32 times the cation's usual distance to its three nearest anions, and their means are over the cations. The mean bond length averages each kind of bond's median. The formation energy is from the elements' crystals and molecules, whose runs had their own cutoff and k-meshes, with no correction. The electrons' responses are plain r²SCAN's. The spectrum is of independent electrons on a finer mesh, with the empty bands raised by HSE06's shift. Tauc's line is fitted where α is 30,000 to 200,000 per cm, and no gap is given where it ends well below the cells' lowest transitions. The index is at 633 nm, from ε∞ in a finite field, with that spectrum's dispersion.", "check_against_measurements": {"summary": "Against measurements on dense films and bulk glasses of oxides and oxynitrides, this method's mean error, and its root-mean-square error in a change, were: density 1% low and 5% (45 cases); Young's modulus 18% low and 21% (29 cases); index 1% high and 3% (34 cases); dielectric constant κ 3% low and 37% (76 cases); Tauc gap 13% low and 23% (31 cases, and 1 with no value). Over amorphous materials of all sorts, they were 1% high and 2% for 50 bond lengths, and 1% high and 13% for 53 coordination numbers. No formation energy or thermal conductivity was compared.", "properties": {"density": {"bar": "met", "least_change_taken_as_resolved": "12%"}, "Young's modulus": {"bar": "missed, with an error in a change of 21% (23% among films), against a bar of 11% and 64% for predicting no change", "least_change_taken_as_resolved": "26%"}, "refractive index": {"bar": "missed, with an error in a change of 4.1% among films, against a bar of 3.5% and 19% for predicting no change", "least_change_taken_as_resolved": "7%"}, "dielectric constant κ": {"bar": "missed, with an error in a change of 37% (45% among films), against a bar of 15% and 90% for predicting no change", "least_change_taken_as_resolved": "57%"}, "mean bond length": {"bar": "missed, with an error in a change of 2.7% among films, against a bar of 2% and 22% for predicting no change", "least_change_taken_as_resolved": "4%"}, "mean coordination number": {"bar": "missed, with an error in a change of 13% (15% among films), against a bar of 10% and 69% for predicting no change", "least_change_taken_as_resolved": "17%"}}}, "atoms_in_the_cell": {"Ga": 26, "In": 14, "O": 60}, "density_g_per_cm3": 5.933, "youngs_modulus_gpa": 109.939, "mean_coordination": 4.925, "mean_bond_length_angstrom": 1.991, "formation_energy_ev_per_atom": -1.921, "bulk_modulus_gpa": 104.924, "shear_modulus_gpa": 41.475, "failures": [], "structure_from_the_learned_potential": {"cubic_cell_side_angstrom": 10.744, "positions_angstrom": {"Ga": [[9.243, 1.69, 7.135], [0.508, 10.502, 5.215], [1.4, 3.781, 1.908], [8.856, 9.449, 6.053], [0.669, 0.902, 1.955], [2.476, 8.619, 2.63], [4.409, 3.478, 1.818], [5.819, 5.89, 4.973], [5.897, 6.348, 9.792], [10.424, 9.028, 1.727], [0.493, 5.5, 9.615], [2.869, 6.078, 0.457], [8.472, 0.467, 3.179], [8.759, 4.717, 5.918], [5.176, 10.579, 2.446], [2.788, 5.511, 4.331], [7.542, 1.583, 9.517], [6.432, 8.295, 7.212], [8.055, 4.309, 9.134], [8.911, 6.917, 8.327], [6.036, 9.439, 10.507], [7.215, 8.466, 3.655], [2.265, 3.355, 7.248], [4.998, 3.338, 9.157], [5.072, 6.88, 1.937], [1.67, 0.19, 7.753]], "In": [[5.97, 0.794, 7.0], [0.391, 2.649, 9.658], [3.268, 1.4, 4.315], [8.059, 3.631, 1.775], [2.126, 8.484, 9.326], [3.325, 1.018, 10.348], [3.629, 8.853, 5.64], [0.796, 6.993, 6.426], [9.409, 9.878, 9.439], [3.736, 5.959, 7.547], [0.377, 2.899, 4.471], [10.224, 6.341, 3.345], [8.087, 7.086, 1.0], [6.162, 2.902, 4.213]], "O": [[3.762, 9.876, 3.531], [9.049, 5.409, 1.941], [7.454, 10.531, 9.979], [4.432, 4.765, 4.629], [1.442, 9.908, 1.584], [10.666, 8.813, 5.866], [9.986, 5.969, 5.33], [8.359, 8.603, 7.841], [9.416, 10.536, 4.584], [9.693, 0.065, 1.829], [4.806, 10.564, 0.618], [0.571, 9.72, 8.681], [0.13, 0.876, 6.692], [2.114, 1.847, 8.472], [3.767, 5.341, 1.922], [7.574, 3.025, 10.632], [3.967, 6.25, 9.647], [6.384, 8.486, 1.315], [5.286, 9.622, 6.636], [4.19, 2.919, 0.027], [2.184, 5.432, 6.14], [5.624, 1.579, 8.888], [6.841, 10.256, 3.296], [1.426, 1.637, 0.415], [5.034, 1.83, 5.556], [2.836, 7.445, 4.276], [0.713, 7.831, 2.705], [9.8, 4.326, 9.958], [1.159, 0.865, 3.819], [5.414, 6.814, 6.56], [6.078, 3.943, 2.432], [5.904, 8.153, 9.105], [8.36, 5.376, 7.53], [8.013, 2.212, 3.329], [7.193, 4.667, 4.969], [2.812, 2.873, 2.633], [4.909, 1.594, 2.894], [7.503, 8.317, 5.494], [2.646, 7.807, 7.331], [3.539, 7.793, 1.335], [2.13, 2.738, 5.54], [2.339, 10.481, 5.984], [6.177, 4.703, 8.975], [1.181, 4.899, 3.488], [5.869, 7.171, 3.608], [8.811, 8.018, 2.833], [1.055, 4.221, 8.327], [10.709, 6.829, 8.338], [3.947, 3.895, 7.746], [8.012, 0.283, 6.824], [9.586, 8.441, 0.189], [3.142, 10.224, 8.963], [6.208, 5.99, 0.818], [7.965, 6.368, 9.782], [9.572, 1.257, 9.153], [1.584, 4.581, 0.305], [10.657, 2.745, 2.382], [9.575, 3.07, 5.811], [7.884, 2.72, 7.971], [1.416, 6.967, 10.45]]}}, "structure_relaxed_by_dft": {"cubic_cell_side_angstrom": 10.702, "positions_angstrom": {"Ga": [[9.205, 1.674, 7.11], [0.522, 10.439, 5.176], [1.382, 3.717, 1.848], [8.853, 9.395, 6.044], [0.645, 0.882, 1.911], [2.471, 8.607, 2.607], [4.411, 3.432, 1.841], [5.823, 5.866, 4.968], [5.843, 6.339, 9.752], [10.364, 8.979, 1.72], [0.487, 5.491, 9.594], [2.846, 6.053, 0.487], [8.437, 0.472, 3.172], [8.751, 4.691, 5.916], [5.165, 10.542, 2.428], [2.825, 5.459, 4.216], [7.494, 1.584, 9.487], [6.429, 8.27, 7.186], [8.01, 4.311, 9.113], [8.9, 6.913, 8.328], [5.991, 9.415, 10.465], [7.199, 8.445, 3.66], [2.233, 3.366, 7.178], [4.965, 3.333, 9.13], [5.037, 6.881, 1.957], [1.68, 0.174, 7.715]], "In": [[5.943, 0.806, 6.978], [0.387, 2.643, 9.593], [3.25, 1.363, 4.3], [8.077, 3.595, 1.777], [2.133, 8.442, 9.322], [3.315, 1.028, 10.28], [3.639, 8.792, 5.618], [0.823, 6.93, 6.396], [9.378, 9.851, 9.427], [3.731, 5.926, 7.501], [0.369, 2.899, 4.416], [10.198, 6.315, 3.332], [8.031, 7.052, 1.012], [6.124, 2.918, 4.212]], "O": [[3.735, 9.859, 3.51], [9.012, 5.397, 1.939], [7.421, 10.492, 9.948], [4.459, 4.699, 4.631], [1.432, 9.865, 1.508], [10.659, 8.757, 5.876], [9.971, 5.937, 5.312], [8.34, 8.597, 7.837], [9.397, 10.434, 4.533], [9.618, 0.063, 1.777], [4.769, 10.546, 0.608], [0.59, 9.705, 8.717], [0.123, 0.829, 6.671], [2.104, 1.849, 8.434], [3.709, 5.338, 2.02], [7.506, 3.029, 10.6], [3.908, 6.235, 9.614], [6.348, 8.48, 1.337], [5.287, 9.593, 6.585], [4.153, 2.934, 0.043], [2.206, 5.382, 6.062], [5.561, 1.558, 8.876], [6.805, 10.234, 3.323], [1.431, 1.681, 0.422], [4.992, 1.82, 5.537], [2.886, 7.401, 4.221], [0.717, 7.842, 2.756], [9.753, 4.303, 9.954], [1.138, 0.851, 3.769], [5.398, 6.794, 6.542], [6.089, 3.942, 2.411], [5.868, 8.134, 9.064], [8.35, 5.371, 7.519], [7.992, 2.214, 3.368], [7.203, 4.653, 4.945], [2.787, 2.85, 2.645], [4.906, 1.612, 2.866], [7.507, 8.237, 5.489], [2.644, 7.767, 7.312], [3.527, 7.788, 1.295], [2.101, 2.696, 5.496], [2.356, 10.433, 5.942], [6.13, 4.709, 8.907], [1.163, 4.865, 3.431], [5.843, 7.159, 3.619], [8.788, 7.991, 2.821], [0.994, 4.224, 8.246], [0.001, 6.83, 8.316], [3.914, 3.874, 7.718], [7.975, 0.278, 6.766], [9.531, 8.38, 0.182], [3.169, 10.169, 8.911], [6.142, 5.975, 0.821], [7.922, 6.342, 9.761], [9.522, 1.268, 9.122], [1.61, 4.544, 0.259], [10.551, 2.734, 2.331], [9.566, 3.048, 5.805], [7.818, 2.713, 7.925], [1.372, 6.962, 10.48]]}}, "run_times": ["melt and quench on the learned potential PET-MAD-S 1.6 (with VASP's single points, to correct its pressure), 6 runs (100 atoms): 1,881 to 4,576 s each on 16 vCPUs (AMD EPYC, Intel Xeon).", "r²SCAN+rVV10 relaxation in VASP, 6 runs (100 atoms): 2,451 to 8,397 s each on 16 vCPUs (AMD EPYC, Intel Xeon).", "r²SCAN response to a field in VASP, 4 runs (100 atoms): 1,169 to 2,575 s each on 16 vCPUs (AMD EPYC, Intel Xeon).", "r²SCAN+rVV10 force constants in VASP, 4 runs (100 atoms): 1,405 to 3,847 s each on 16 vCPUs (AMD EPYC, Intel Xeon).", "r²SCAN+rVV10 elastic constants in VASP, 6 runs (100 atoms): 2,302 to 12,126 s each on 16 vCPUs (AMD EPYC, Intel Xeon).", "HSE06 levels in VASP, 4 runs (100 atoms): 292 to 448 s each on 16 vCPUs (AMD EPYC).", "r²SCAN optical spectrum in VASP, 4 runs (100 atoms): 1,261 to 2,230 s each on 16 vCPUs (AMD EPYC, Intel Xeon)."]}